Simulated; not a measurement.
{"material": "amorphous Ta₆₅Al₁₉Si₁₆ oxide", "family": "optical oxide films and glasses", "design": {"base": "Ta", "second": "Si", "second_percent": 16, "third": "Al", "third_percent": 19, "fourth": null, "fourth_percent": 0}, "nominal_atomic_percent": {"Al": 5.88, "O": 69.04, "Si": 4.95, "Ta": 20.12}, "method": "One cell of this glass, which learned potentials quenched from the melt and DFT then relaxed. One cell's values scatter about the glass's. Springs kept the hot anions from pairing. So fast a quench leaves more disorder than a real glass has, and the composition may really crystallise or unmix. VASP then calculated the cells in r²SCAN+rVV10 at one k-point, without spin. A cell counts as relaxed if no force is over 0.15 eV/Å. A learned potential proposes how the ions follow a strain or a field, and directions in which it slides are pinned. That can leave one cell's modulus a fifth too high. The moduli are Voigt's averages, an upper bound. Neighbours are counted within 1.32 times the cation's usual distance to its three nearest anions, and their means are over the cations. The mean bond length averages each kind of bond's median. The formation energy is from the elements' crystals and molecules, whose runs had their own cutoff and k-meshes, with no correction. The electrons' responses are plain r²SCAN's. The spectrum is of independent electrons on a finer mesh, with the empty bands raised by HSE06's shift. Tauc's line is fitted where α is 30,000 to 200,000 per cm, and no gap is given where it ends well below the cells' lowest transitions. The index is at 633 nm, from ε∞ in a finite field, with that spectrum's dispersion.", "check_against_measurements": {"summary": "Against measurements on dense films and bulk glasses of oxides and oxynitrides, this method's mean error, and its root-mean-square error in a change, were: density 1% low and 5% (45 cases); Young's modulus 18% low and 21% (29 cases); index 1% high and 3% (34 cases); dielectric constant κ 3% low and 37% (76 cases); Tauc gap 13% low and 23% (31 cases, and 1 with no value). Over amorphous materials of all sorts, they were 1% high and 2% for 50 bond lengths, and 1% high and 13% for 53 coordination numbers. No formation energy or thermal conductivity was compared.", "properties": {"density": {"bar": "met", "least_change_taken_as_resolved": "12%"}, "Young's modulus": {"bar": "missed, with an error in a change of 21% (23% among films), against a bar of 11% and 64% for predicting no change", "least_change_taken_as_resolved": "26%"}, "refractive index": {"bar": "missed, with an error in a change of 4.1% among films, against a bar of 3.5% and 19% for predicting no change", "least_change_taken_as_resolved": "7%"}, "dielectric constant κ": {"bar": "missed, with an error in a change of 37% (45% among films), against a bar of 15% and 90% for predicting no change", "least_change_taken_as_resolved": "57%"}, "Tauc gap": {"bar": "missed, with an error in a change of 23%, against a bar of 9% and 39% for predicting no change", "least_change_taken_as_resolved": "26%"}, "mean bond length": {"bar": "missed, with an error in a change of 2.7% among films, against a bar of 2% and 22% for predicting no change", "least_change_taken_as_resolved": "4%"}, "mean coordination number": {"bar": "missed, with an error in a change of 13% (15% among films), against a bar of 10% and 69% for predicting no change", "least_change_taken_as_resolved": "17%"}}}, "atoms_in_the_cell": {"Al": 6, "O": 69, "Si": 5, "Ta": 20}, "density_g_per_cm3": 6.362, "youngs_modulus_gpa": 107.202, "mean_coordination": 5.129, "mean_bond_length_angstrom": 1.887, "formation_energy_ev_per_atom": -3.044, "bulk_modulus_gpa": 81.287, "shear_modulus_gpa": 41.869, "failures": [], "structure_from_the_learned_potential": {"cubic_cell_side_angstrom": 11.083, "positions_angstrom": {"Al": [[1.442, 3.753, 7.985], [1.246, 6.642, 9.522], [6.786, 0.51, 7.795], [9.521, 0.009, 6.493], [5.464, 1.166, 4.901], [4.027, 4.288, 9.116]], "O": [[8.852, 9.138, 2.912], [5.589, 8.242, 9.242], [7.476, 3.227, 8.396], [1.579, 8.441, 6.501], [0.65, 2.001, 3.392], [1.984, 10.346, 4.465], [9.969, 9.727, 7.521], [1.503, 10.661, 0.856], [3.302, 3.367, 2.018], [4.407, 2.25, 4.083], [11.0, 0.737, 5.899], [0.279, 8.096, 9.506], [5.482, 6.188, 2.92], [3.411, 9.007, 1.021], [6.521, 8.829, 4.86], [7.936, 7.668, 6.659], [9.165, 2.383, 5.421], [4.374, 5.561, 7.971], [0.893, 3.462, 6.33], [4.565, 10.778, 5.273], [9.818, 3.872, 0.465], [10.416, 1.2, 0.937], [7.494, 2.592, 0.093], [0.286, 3.315, 9.252], [2.819, 7.371, 9.668], [3.103, 3.005, 8.22], [7.636, 11.068, 1.419], [3.319, 8.486, 3.415], [2.665, 1.461, 10.266], [1.49, 5.611, 8.021], [10.226, 3.944, 3.857], [5.445, 1.004, 8.86], [0.128, 11.027, 9.561], [9.319, 5.016, 9.326], [5.813, 5.992, 5.399], [2.761, 0.181, 7.213], [6.231, 1.597, 6.423], [5.818, 9.004, 2.435], [5.477, 3.939, 9.983], [1.132, 2.831, 0.736], [10.448, 6.75, 7.24], [5.151, 7.323, 0.35], [6.684, 0.618, 3.688], [8.419, 5.857, 3.634], [7.337, 5.717, 0.156], [2.947, 4.644, 10.432], [8.854, 2.228, 2.574], [8.439, 1.077, 7.437], [9.823, 9.487, 0.585], [6.719, 9.931, 7.363], [5.247, 1.683, 1.6], [0.507, 9.178, 2.62], [10.187, 7.124, 1.925], [8.653, 7.819, 9.323], [8.475, 10.551, 9.877], [6.688, 3.74, 2.528], [3.136, 0.57, 2.507], [6.728, 3.654, 5.126], [8.529, 4.786, 6.645], [7.397, 8.73, 0.362], [3.589, 10.218, 9.47], [8.477, 10.155, 5.401], [2.765, 6.019, 5.657], [7.01, 5.922, 8.763], [2.983, 6.203, 1.715], [4.157, 8.376, 6.523], [0.201, 6.576, 4.62], [0.577, 4.812, 2.17], [0.572, 5.519, 10.688]], "Si": [[8.266, 10.086, 0.309], [10.16, 8.743, 2.026], [7.433, 9.135, 6.184], [3.971, 1.974, 2.565], [10.557, 4.392, 10.196]], "Ta": [[0.891, 0.952, 10.955], [2.284, 9.952, 2.556], [10.093, 9.439, 9.294], [7.281, 4.153, 10.055], [3.073, 9.925, 5.904], [7.78, 2.93, 6.543], [4.396, 7.502, 2.148], [1.037, 6.739, 6.352], [6.735, 5.066, 3.847], [2.228, 4.564, 1.048], [7.128, 1.965, 1.802], [3.607, 0.942, 8.763], [7.138, 9.841, 3.381], [10.578, 2.817, 1.979], [4.389, 6.522, 6.413], [6.959, 7.317, 10.265], [4.017, 8.575, 10.263], [11.034, 2.409, 5.1], [10.345, 5.757, 3.268], [8.656, 6.291, 7.745]]}}, "structure_relaxed_by_dft": {"cubic_cell_side_angstrom": 10.947, "positions_angstrom": {"Al": [[1.729, 3.607, 7.863], [1.188, 6.489, 9.206], [7.027, 0.362, 8.115], [9.471, 10.863, 6.242], [5.459, 1.357, 4.965], [4.205, 4.197, 9.197]], "O": [[8.586, 9.02, 2.765], [5.387, 7.877, 9.089], [7.61, 3.103, 8.415], [1.675, 8.146, 6.34], [0.434, 2.233, 3.263], [1.865, 10.26, 4.424], [9.81, 9.506, 7.296], [1.473, 10.496, 0.708], [2.997, 3.374, 2.17], [4.21, 2.254, 4.155], [10.835, 0.741, 5.609], [0.209, 7.932, 9.277], [5.449, 6.204, 3.137], [3.258, 8.806, 1.132], [6.342, 8.688, 4.761], [7.792, 7.565, 6.487], [9.248, 2.769, 5.456], [4.258, 5.493, 8.038], [1.467, 2.953, 6.297], [4.603, 10.692, 5.034], [9.525, 3.659, 0.058], [10.188, 1.053, 0.843], [7.348, 2.456, 0.175], [0.415, 3.13, 8.977], [2.683, 7.23, 9.623], [3.399, 2.921, 8.218], [7.491, 0.099, 1.413], [3.266, 8.462, 3.581], [2.638, 1.367, 10.025], [1.453, 5.409, 7.8], [0.037, 4.706, 4.782], [5.589, 0.915, 9.039], [0.027, 10.877, 9.318], [9.377, 5.008, 9.0], [5.715, 5.65, 5.544], [3.005, 0.027, 7.113], [6.165, 1.491, 6.598], [5.635, 8.99, 2.394], [5.654, 3.966, 10.053], [1.03, 2.794, 0.569], [10.3, 6.582, 6.958], [5.086, 7.152, 0.478], [6.626, 0.787, 3.652], [8.401, 5.561, 3.693], [7.496, 5.714, 0.252], [3.062, 4.504, 10.471], [8.646, 2.613, 2.606], [8.497, 1.025, 7.228], [9.496, 9.39, 0.397], [6.681, 9.79, 7.34], [4.999, 1.743, 1.628], [0.313, 9.267, 2.488], [10.031, 7.07, 1.831], [8.468, 7.792, 9.162], [8.156, 10.649, 9.58], [6.358, 3.822, 2.486], [2.887, 0.64, 2.467], [6.585, 3.228, 4.966], [8.065, 4.778, 6.46], [7.015, 8.851, 0.162], [3.667, 10.042, 9.475], [8.267, 10.046, 5.218], [2.758, 5.784, 5.467], [6.992, 5.78, 8.741], [2.821, 6.141, 1.852], [4.239, 8.21, 6.4], [0.198, 7.163, 4.269], [0.197, 4.628, 2.089], [0.624, 5.352, 10.473]], "Si": [[7.976, 10.137, 0.166], [9.897, 8.674, 1.876], [7.247, 9.026, 6.076], [3.746, 2.006, 2.649], [10.531, 4.229, 9.848]], "Ta": [[0.889, 0.922, 10.663], [2.137, 9.851, 2.532], [9.909, 9.252, 9.091], [7.493, 4.107, 10.065], [3.179, 9.714, 5.663], [7.704, 2.787, 6.551], [4.314, 7.416, 2.289], [0.963, 6.522, 5.938], [6.651, 4.901, 3.983], [2.081, 4.563, 1.063], [6.857, 2.026, 1.89], [3.793, 0.864, 8.645], [6.969, 9.814, 3.351], [10.296, 2.679, 1.732], [4.26, 6.34, 6.419], [6.831, 7.193, 10.169], [3.931, 8.374, 10.223], [0.129, 2.522, 5.105], [10.262, 5.799, 3.327], [8.525, 6.204, 7.551]]}}, "run_times": ["melt and quench on the learned potential PET-MAD-S 1.6 (with VASP's single points, to correct its pressure), 6 runs (100 to 101 atoms): 4,908 to 7,292 s each on 4 vCPUs (AMD EPYC).", "r²SCAN+rVV10 relaxation in VASP, 6 runs (100 to 101 atoms): 441 to 2,310 s each on 16 vCPUs (AMD EPYC, Intel Xeon).", "r²SCAN response to a field in VASP, 4 runs (100 atoms): 1,139 to 2,702 s each on 16 vCPUs (AMD EPYC, Intel Xeon).", "r²SCAN+rVV10 force constants in VASP, 4 runs (100 atoms): 452 to 895 s each on 16 vCPUs (AMD EPYC).", "r²SCAN+rVV10 elastic constants in VASP, 6 runs (100 to 101 atoms): 1,150 to 1,983 s each on 16 vCPUs (AMD EPYC).", "HSE06 levels in VASP, 4 runs (100 atoms): 178 to 291 s each on 16 vCPUs (AMD EPYC, Intel Xeon).", "r²SCAN optical spectrum in VASP, 4 runs (100 atoms): 595 to 1,136 s each on 16 vCPUs (AMD EPYC, Intel Xeon)."]}